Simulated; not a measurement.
{"formula": "Ni3Ga7", "space_group": "Im-3m", "property": "Bader charges", "method": {"name": "r²SCAN, with Bader's analysis of the density", "program": "our DFT code", "known_error": "In our tests on over 100 crystals, our DFT code's and VASP's mean charges of an element differed by 0.01 e in the median, and by about 0.3 e at most, in perchlorates, where our DFT code's match a calculation with all the electrons."}, "notes": ["Sites are numbered by element in the order of the structure's list, and are given only where an element's atoms differ by 0.05 e or more.", "A Bader charge is not an oxidation state: in a salt it's usually smaller, and in an alloy it also counts how the atoms share the space.", "Our own script averages the atoms' charges, and gives any maximum of the density on a bond between two like atoms of a non-metal or metalloid to those atoms.", "Electrons between the atoms, as in an electride, count as an atom's unless the density has a maximum there.", "The remaining notes are on the crystal's structure and ground state.", "A real form can lie above another if it is made at high pressure or temperature. DFT can also misrank two forms, as r²SCAN puts rutile above anatase, and hcp Co above bcc."], "caution": "The crystal's structure or ground state is in some doubt; see the notes after the results.", "structure": {"cell": {"a": 8.364}, "sites": [["Ni", "12e", 0.3505, 0, 0], ["Ga", "12d", 0.25, 0, 0.5], ["Ga", "16f", 0.1609, 0.1609, 0.1609]], "relaxed_in": "r²SCAN", "starting_structure": "a calculated one from the Materials Project"}, "values": {"mean_charges_e": {"Ni": -0.62, "Ga": 0.26}, "charges_of_unlike_sites_e": {"Ga1": 0.38, "Ga2": 0.18}, "mean_basin_volumes_Å3": {"Ni": 13.6, "Ga": 15.1}}, "ground_state": {"method": "r²SCAN", "program": "our DFT code", "energy_above_hull_meV_per_atom": 30, "magnetic_order": "none"}, "notes_on_the_results": {"notes": ["The remaining notes are on the crystal's structure and ground state.", "The crystal lies 30 meV per atom above another structure of this formula, one from our own calculations in space group R-3m."]}, "run_times": {"this_property": ["Our DFT code, r²SCAN single point with Bader charges (20 atoms, 7×7×7 k-mesh): 54 s on 4 vCPUs (AMD EPYC)."]}}